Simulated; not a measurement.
{"formula": "GeP2", "space_group": "Pbam", "property": "point defect", "of": {"defect": "O on P's site", "site": ["P", "4h", 0.0542, 0.8959, 0.5]}, "method": {"name": "HSE06 supercell at one k-point, with the atoms held where r²SCAN+rVV10 left them after a search in PBEsol, and corrected for its size", "program": "VASP 6.6.1, with our DFT code for the band gap and the permittivities, and pydefect 0.10.1 for the correction"}, "notes": ["Only the nearest neighbours are listed, so longer bonds may be left out.", "The remaining notes are on the crystal's structure and ground state.", "The gap in r²SCAN+rVV10 is typically 20 to 30% too narrow, by our tests."], "caution": "Some of these results are doubtful; see the notes after them.", "structure": {"cell": {"a": 10.056, "b": 14.477, "c": 3.504}, "sites": [["Ge", "4g", 0.0849, 0.1429, 0], ["Ge", "4h", 0.1978, 0.7686, 0.5], ["P", "4g", 0.1561, 0.2957, 0], ["P", "4g", 0.2242, 0.5486, 0], ["P", "4h", 0.0542, 0.8959, 0.5], ["P", "4h", 0.1123, 0.6121, 0.5]], "relaxed_in": "r²SCAN+rVV10", "starting_structure": "a guess, made by putting other elements into another crystal's structure, and relaxing or resizing it with learned potentials"}, "values": {"host_band_gap_eV": 1.64, "stable_charges": [1, -1], "further_charges_may_be_stable": true, "transition_levels": [{"charges": "+1/-1", "above_valence_band_eV": 0.98, "below_conduction_band_eV": 0.66}]}, "ground_state": {"method": "r²SCAN+rVV10", "program": "our DFT code", "energy_above_hull_meV_per_atom": 3, "magnetic_order": "none"}, "notes_on_the_results": {"notes": ["Charges from +1 to −1 were calculated, in a supercell of 72 atoms whose images lie 10.1 Å apart. There, at one mean-value k-point, away from Γ, VASP relaxed eleven defect structures with PBEsol, and then, with r²SCAN+rVV10, the best at each charge that the defect held. A relaxation stops, often at its first step in the second functional, once it is predicted to gain under 4 meV more in the first or 8 meV in the second, and that gain is counted. One that runs out of steps may have up to 50 meV left. The size correction (after Kumagai and Oba) uses a static permittivity of 9.5 to 12.1 by axis. Of three sites it is on the one that is lowest at a charge of +1, by 0.03 and 0.25 eV in PBEsol. Its other charges were started only there, and on another site its levels may differ. Of the four sites that P has, only three were calculated.", "VASP then ran HSE06 on three of the defect's structures and on the perfect cell, with the atoms held. Those are the states that were stable in r²SCAN or might become so, and the hybrid hasn't tested any other charge. The valence-band top is the perfect cell's highest level, moved by r²SCAN's step from its k-point to the true top, and the gap of 1.6 eV is HSE06's by our DFT code.", "As the Fermi level rises through the gap, the defect's charge goes from +1 to −1. (+1/−1) lies 0.98 eV above the valence-band top and 0.66 eV below the conduction-band bottom. It takes more than one electron at once, but there the charge 0 lies 0.05 eV higher, so near that a negative U isn't shown.", "Counting from the valence-band top, the study from r²SCAN+rVV10's energies, in the same gap, has (+1/−1) at 0.89 eV.", "At a charge of +1, it has 3 Ge at 1.96 to 2.00 Å, where P had 3 Ge at 2.31 to 2.34 Å, and lies 0.8 Å off the site. At a charge of −1, it has 2 Ge at 1.82 Å, where P had 3 Ge at 2.31 to 2.34 Å (of which 1 Ge is now 2.83 Å away), and lies 0.9 Å off the site.", "The remaining notes are on the crystal's structure and ground state.", "Learned potentials relaxed some other structures of this formula and put them higher, and DFT didn't calculate them, so one may still be lower."], "on_the_method": {"known_error": "Twenty donors' levels were 0.13 eV from measured ones on average, but the eight deeper than 0.1 eV were 0.3 off and the worst 1.2."}}, "run_times": {"this_property": ["Our DFT code, r²SCAN single point (24 atoms, 20 k-points): 12 s on 4 vCPUs (AMD EPYC).", "Our DFT code, r²SCAN single point (24 atoms, 84 k-points): 12 s on 16 vCPUs (AMD EPYC).", "Our DFT code, r²SCAN single point with band energies, 2 runs (24 atoms, 20 k-points): 8 s (bands at 14 k-points) and 15 s (bands at 43 k-points) on 16 vCPUs (AMD EPYC).", "Our DFT code, r²SCAN single point with band energies, 2 runs (24 atoms, 20 k-points): 14 s (bands at 7 k-points) and 17 s (bands at 12 k-points) on 4 vCPUs (AMD EPYC).", "Our DFT code, HSE06 single point with band energies (24 atoms, 32 k-points, bands at 3 k-points): 3.4 min on 32 vCPUs (Intel Xeon).", "Our DFT code, r²SCAN single point with band energies (24 atoms, 32 k-points, bands at 4 k-points): 28 s on 4 vCPUs (Intel Xeon).", "Our DFT code, r²SCAN DFPT Γ-point phonons, permittivity and Born charges with their ground state (24 atoms, 60 k-points, further k-points of its own for the field's response): 7.1 min on 16 vCPUs (Intel Xeon).", "pydefect, finite-size charge corrections, 12 runs: 2 to 3 s each on 4 vCPUs (AMD EPYC), summing to 30 s.", "Its runs, timed or not, include those on the perfect crystal, and the semilocal search for the defect's structures."]}}